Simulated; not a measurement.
{"formula": "NaGeWO5", "space_group": "C2/c", "property": "relaxed structure and formation energy", "method": {"name": "r²SCAN+U (U = 3 eV on W)", "program": "dft", "known_error": "On oxides and halides with a U in our tests, it missed measured formation enthalpies by 0.03 eV per atom and volumes by 1% on average. Its competing phases and elements may have used any of our builds. Put on one zero, their energies agreed within 0.13 meV per atom in nine of ten, but about one magnetic run in fifty ended in another state."}, "notes": ["A learned potential took the relaxation's first steps, and DFT finished it. No distortion of lower symmetry was looked for, except any that an order of spins or orbitals brings, so the crystal may be unstable against one.", "The values with spin–orbit coupling rest on a further run, with no atom moved and the spins started along c. All the others leave it out.", "The hull is built from a list of measured and predicted phases of these elements, in the same method. Most of those were relaxed by a learned potential and then loosely by DFT, which in a few left the potential's cell as it was.", "The energies of the metals with a U, and of O₂, F₂ and Cl₂, each have a shift that is fitted to measured formation enthalpies.", "A label such as O1 counts that element's sites, in the structure's order.", "Our list of phases has no other structure of this formula, so none was compared.", "Its gap is called direct or indirect in the zone of the magnetic cell, which is twice as large as the crystal's primitive cell and folds its bands.", "The formation energy isn't corrected for spin–orbit coupling.", "The gap in r²SCAN+U may be too narrow, but a U on Mo or W can also open a gap in a crystal that is really a metal.", "The magnetic orders were compared without spin–orbit coupling, which is strong on W, and can change which is lowest.", "r²SCAN+U can choose the wrong magnetic order, or give one to a crystal that really has none.", "A U can give moments to a compound with one d electron that really has none, as it does the metal SrVO₃, and VO₂, whose ions really pair."], "caution": "Some of these results are doubtful; see the notes after them.", "values": {"formation_energy_eV_per_atom": -2.085, "energy_above_hull_meV_per_atom": 14, "band_gap_eV": 1.22, "gap_is_direct": false, "least_direct_gap_eV": 1.41, "density_g_per_cm3": 5.87, "volume_Å3_per_atom": 12.71, "magnetic_order": "antiferromagnetic", "kind_of_order_is_decided_in_this_method": true, "net_moment_μB_per_formula_unit": 0.0, "band_gap_with_spin_orbit_eV": 1.16, "dimensions_of_bonding": 3, "is_polar": false, "nearest_neighbours_Å": {"Ge–O": 1.75, "W–O": 1.92, "Na–O": 2.38}, "neighbours": {"Na": "7 O at 2.38 to 2.67 Å", "Ge": "4 O at 1.75 Å [GeO₄ tetrahedron, angles 101 to 113°]", "W": "6 O (2 at 1.92, 2 at 1.97 and 2 at 2.01 Å) [WO₆ octahedron]", "O1": "2 W at 1.92 Å (147° apart) and 1 Na at 2.38 Å", "O2": "1 Ge at 1.75 Å, 1 W at 2.01 Å (Ge–O–W 126°) and 2 Na at 2.48 and 2.67 Å", "O3": "1 Ge at 1.75 Å, 1 W at 1.97 Å (Ge–O–W 144°) and 1 Na at 2.50 Å"}, "shortest_distances_of_other_pairs_Å": {"Na–Ge": 3.21, "Ge–W": 3.36, "Na–W": 3.45, "W–W": 3.69}, "lowest_mixture_of_other_formulas": [{"formula": "NaW2O6", "space_group": "I4/mmm", "share_of_atoms": 0.375, "formation_energy_eV_per_atom": -2.223, "structure_is_from": "the Materials Project"}, {"formula": "GeO2", "space_group": "P4_2/mnm", "share_of_atoms": 0.312, "formation_energy_eV_per_atom": -1.917, "structure_is_from": "the Materials Project"}, {"formula": "Na2WO4", "space_group": "Fd-3m", "share_of_atoms": 0.292, "formation_energy_eV_per_atom": -2.284, "structure_is_from": "the Materials Project"}, {"formula": "Ge", "share_of_atoms": 0.021}], "energy_above_that_mixture_meV_per_atom": 14}, "structure": {"cell": {"a": 6.788, "b": 8.934, "c": 7.372, "beta": 114.51}, "sites": [["Na", "4e", 0, 0.3265, 0.25], ["Ge", "4e", 0, 0.6861, 0.25], ["W", "4a", 0, 0, 0], ["O", "4e", 0, 0.0603, 0.25], ["O", "8f", 0.1009, 0.2058, 0.6089], ["O", "8f", 0.196, 0.4379, 0.9065]], "relaxed_in": "r²SCAN+U (U = 3 eV on W)", "before_relaxation": {"source": "a calculated one from the Alexandria database", "space_group": "C2/c", "cell": {"a": 6.956, "b": 9.048, "c": 7.502, "beta": 114.9}, "sites": [["Na", "4e", 0, 0.3266, 0.25], ["Ge", "4e", 0, 0.6843, 0.25], ["W", "4a", 0, 0, 0], ["O", "4e", 0, 0.0625, 0.25], ["O", "8f", 0.0972, 0.2072, 0.6085], ["O", "8f", 0.1948, 0.441, 0.9021]]}}, "notes_on_the_results": {"notes": ["Through its 7 O, Na shares edges with 2 Na, 1 Ge and 4 W, and corners with 4 Ge. Through its 4 O, Ge shares an edge with 1 Na, and corners with 4 Na and 4 W. Through its 6 O, W shares edges with 4 Na, and corners with 4 Ge and 2 W (W–O–W 147°).", "The formation energy is relative to bcc Na, diamond Ge, W's fitted energy and O₂'s fitted energy.", "Occupations of the d shells' natural orbitals, out of 1 for each spin, with U = 3 eV on W: W, majority 0.95, 0.38, 0.36, 0.31, 0.28 and minority 0.36, 0.34, 0.26, 0.24, 0.19.", "The electrons with a U may settle in several states, and this is the lowest that a search found in this cell."]}, "run_times": {"relaxation_and_ground_state": ["The learned potential PET-MAD, first guess at the structure, which DFT may not use (16 atoms): 10 s on 4 vCPUs (Intel Xeon).", "r²SCAN+U single point, 5 runs: from 17 s (16 atoms, 48 k-points, spin-polarised) to 31 s (32 atoms, 16 k-points, spin-polarised, light settings) on 4 vCPUs (Intel Xeon), summing to 1.9 min.", "r²SCAN+U single point, 17 runs (spin-polarised): from 5 s (16 atoms, 120 k-points, light settings) to 47 s (32 atoms, 120 k-points) on 16 vCPUs, summing to 4.4 min.", "r²SCAN+U search for the lowest filling of the orbitals, 2 runs (spin-polarised, light settings): 46 s (32 atoms, 8 k-points) and 3.0 min (16 atoms, 18 k-points) on 4 vCPUs (Intel Xeon).", "r²SCAN+U relaxation (16 atoms, 100 k-points, spin-polarised, 7 steps): 36 s on 16 vCPUs (Intel Xeon).", "r²SCAN+U single point with band energies, 4 runs (32 atoms, spin-polarised): from 10 s (20 k-points, bands at 14 k-points) to 70 s (120 k-points, bands at 72 k-points) on 16 vCPUs, summing to 2.6 min.", "r²SCAN+U+SOC single point with band energies (32 atoms, 20 k-points, bands at 14 k-points): 71 s on 16 vCPUs (Intel Xeon).", "Together these used 2.7 vCPU-hours."]}}